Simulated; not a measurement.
{"formula": "Zn3BeO4", "space_group": "Pmn2_1", "property": "band gap", "method": {"name": "HSE06, without phonons or spin–orbit coupling, but for the values that name the coupling", "program": "dft", "known_error": "In our tests on 31 oxides and halides of Zn, Cd, Ga, In, Ge, Sn or Sb, HSE06's gap was nearly always narrower than the measured one, by 0.55 eV on average."}, "caution": "The crystal's structure or ground state is in some doubt; see the notes after the results.", "structure": {"cell": {"a": 6.163, "b": 5.35, "c": 5.011}, "sites": [["Zn", "2a", 0, 0.1536, 0], ["Zn", "4b", 0.2476, 0.3283, 0.4978], ["Be", "2a", 0, 0.8273, 0.4965], ["O", "2a", 0, 0.1199, 0.6065], ["O", "2a", 0, 0.8229, 0.1689], ["O", "4b", 0.223, 0.6817, 0.6047]], "relaxed_in": "r²SCAN", "starting_structure": "a calculated one from the Alexandria database"}, "values": {"band_gap_eV": 3.49, "gap_type": "direct", "valence_top_at": "Γ", "conduction_bottom_at": "Γ", "least_direct_gap_eV": 3.49, "band_gap_with_spin_orbit_eV": 3.49}, "ground_state": {"method": "r²SCAN", "program": "dft", "energy_above_hull_meV_per_atom": 23, "band_gap_eV": 2.21, "magnetic_order": "none"}, "notes_on_the_results": {"notes": ["Spin–orbit coupling doesn't change the gap in r²SCAN on this structure, and so is taken not to change HSE06's.", "The remaining notes are on the crystal's structure and ground state.", "Learned potentials relaxed some other structures of this formula and put them higher, and DFT didn't calculate them, so one may still be lower."]}, "run_times": {"this_property": ["HSE06 single point (16 atoms, 64 k-points): 38 s on 16 vCPUs (Intel Xeon).", "r²SCAN+SOC single point with band energies (16 atoms, 72 k-points, with a search for the band edges over many further k-points): 91 s on 16 vCPUs (AMD EPYC).", "Together these used 34 vCPU-minutes.", "Of these, the runs added for a study of the band edges with spin–orbit coupling (methods run: r²SCAN+SOC) used 24 vCPU-minutes.", "A calculation may also rest on runs that weren't added for it."]}}